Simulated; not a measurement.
{"formula": "GaAl7O12", "space_group": "R-3", "property": "dielectric response", "method": {"name": "r²SCAN perturbation theory, at 0 K", "program": "dft", "known_error": "In our tests against measurements, in r²SCAN, electronic permittivities of main-group and closed-shell compounds were typically 4% too high (65 crystals), and static ones under 20 were 4% off (85, mostly measured at room temperature)."}, "notes": ["The indices and the reflectance, at normal incidence, hold well below the gap and above the vibrations, and the polarisability is by Clausius and Mossotti's relation. A single permittivity is a mean over directions, and the single index and the reflectance follow from the mean electronic permittivity. The principal indices are listed lowest first, and the birefringence is their spread.", "Tensors have x along a and y in the plane of a and b, and a Born tensor is that of the atom at its site's listed position, with a row for each direction of the field. An element's sites are numbered in the structure's order.", "The listed frequencies are harmonic, at Γ and transverse, with each degenerate set given once. Stability away from Γ wasn't calculated.", "The remaining notes are on the crystal's structure and ground state.", "The gap in r²SCAN is typically 20 to 30% too narrow, by our tests."], "values": {"static_permittivity": 10.4, "electronic_permittivity": 3.16, "ionic_permittivity": 7.27, "refractive_index": 1.78, "principal_refractive_indices": [1.772, 1.783, 1.783], "birefringence": 0.011, "reflectance_below_the_gap": 0.079, "electronic_polarisability_Å3_per_formula_unit": 17.3, "static_permittivity_tensor": [[9.64, 0, 0], [0, 9.64, 0], [0, 0, 12.0]], "electronic_permittivity_tensor": [[3.18, 0, 0], [0, 3.18, 0], [0, 0, 3.14]], "born_charges_e": [{"site": "Ga", "mean": 3.1, "tensor": [[3.1, -0.03, 0], [0.03, 3.1, 0], [0, 0, 3.09]]}, {"site": "Al1", "mean": 2.98, "tensor": [[2.96, 0.03, 0], [-0.03, 2.96, 0], [0, 0, 3.02]]}, {"site": "Al2", "mean": 2.99, "tensor": [[3.03, -0.01, -0.04], [0.05, 3.01, -0.01], [-0.04, 0.03, 2.93]]}, {"site": "Al3", "mean": 3.0, "tensor": [[3.04, 0.13, 0.07], [0.04, 2.97, -0.03], [-0.02, 0.1, 3.0]]}, {"site": "O1", "mean": -2.0, "tensor": [[-1.95, 0.07, 0.21], [0.07, -2.07, 0.17], [0.3, 0.17, -1.99]]}, {"site": "O2", "mean": -2.01, "tensor": [[-1.97, 0.12, 0.26], [0.12, -2.05, 0.08], [0.33, 0.16, -1.99]]}, {"site": "O3", "mean": -2.01, "tensor": [[-1.95, -0.09, -0.24], [-0.08, -2.09, 0.15], [-0.32, 0.21, -1.99]]}, {"site": "O4", "mean": -2.0, "tensor": [[-2.08, 0.03, 0.02], [0.05, -1.93, -0.29], [0.03, -0.38, -1.99]]}], "infrared_active_frequencies_cm-1": [221, 241, 312, 315, 331, 340, 346, 360, 370, 376, 378, 386, 416, 420, 426, 434, 439, 474, 476, 486, 495, 552, 554, 561, 572, 582, 592, 604, 626, 653, 653, 686, 696, 704, 746, 746, 801, 802], "permittivity_that_each_adds": [0.21, 0.12, 0.0, 0.06, 0.01, 0.01, 0.01, 0.06, 0.02, 0.16, 1.04, 0.69, 0.39, 0.89, 0.01, 0.19, 0.63, 0.01, 0.02, 0.02, 0.0, 0.76, 1.02, 0.0, 0.34, 0.13, 0.28, 0.05, 0.11, 0.0, 0.01, 0.0, 0.01, 0.0, 0.0, 0.0, 0.0, 0.0], "other_optical_frequencies_cm-1": [177, 188, 232, 247, 258, 269, 291, 329, 329, 358, 359, 371, 383, 385, 400, 409, 434, 440, 444, 465, 465, 513, 527, 529, 537, 545, 559, 605, 614, 620, 628, 635, 653, 656, 741, 746, 747, 752, 758, 764], "highest_polar_longitudinal_frequency_cm-1": 883}, "structure": {"cell": {"a": 9.575, "c": 13.056}, "sites": [["Ga", "6c", 0, 0, 0.1435], ["Al", "6c", 0, 0, 0.3511], ["Al", "18f", 0.0017, 0.5011, 0.1475], ["Al", "18f", 0.0024, 0.5004, 0.3514], ["O", "18f", 0.0005, 0.347, 0.7513], ["O", "18f", 0.0025, 0.1565, 0.2523], ["O", "18f", 0.0138, 0.179, 0.5833], ["O", "18f", 0.0139, 0.8276, 0.0815]], "relaxed_in": "r²SCAN", "starting_structure": "an ordered model of a disordered alloy, made by putting other elements into a structure from the Materials Project or the Crystallography Open Database and relaxing it with the learned potential PET-OMat"}, "ground_state": {"method": "r²SCAN", "program": "dft", "energy_above_hull_meV_per_atom": 8, "magnetic_order": "none"}, "notes_on_the_results": {"notes": ["Of the 7.27 that the ions add to the mean permittivity, 1.04 comes from the vibration at 378 cm⁻¹ (kinetic energy 54% O and 46% Al), 1.02 from that at 554 cm⁻¹ (75% O and 24% Al) and 0.89 from that at 420 cm⁻¹ (72% O and 27% Al). The lowest vibration that adds 0.1 or more is at 221 cm⁻¹ (73% Ga, 16% Al and 10% O), and adds 0.21. The polar vibrations' mean frequency, weighted by what each adds and taken over inverse squares, is 419 cm⁻¹.", "The lowest optical vibration's kinetic energy is 64% Ga, 20% Al and 16% O, and the highest one's 78% O and 21% Al.", "The structure's symmetry forbids piezoelectricity."]}, "run_times": {"this_property": ["r²SCAN DFPT Γ-point phonons, permittivity and Born charges with their ground state (40 atoms, 32 k-points, 32-point k-mesh for the density and further k-points of its own for the field's response): 69 s on 16 vCPUs (AMD EPYC)."]}}